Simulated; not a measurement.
{"formula": "LaBr3", "space_group": "P6_3/m", "property": "relaxed structure and ground state", "method": {"name": "r²SCAN", "program": "dft", "in_general": "The crystal is relaxed with density functional theory in a plane-wave PAW code, using r²SCAN, a meta-GGA functional, with spin. DFT starts from a learned potential's guess (PET-MAD or PET-OMat) where that lies near the starting structure, and from the starting structure too where the guess goes far. A few collinear magnetic orders are tried wherever a moment survives, and the relaxation keeps the starting symmetry unless such an order lowers it. All this is at 0 K, for perfectly ordered crystals, without zero-point energy, spin–orbit coupling, a Hubbard U or long-range dispersion forces."}, "values": {"volume_Å3_per_atom": 31.84, "density_g_per_cm3": 4.94, "formation_energy_eV_per_atom": -2.303, "cohesive_energy_eV_per_atom": 4.28, "band_gap_eV": 3.54, "least_direct_gap_eV": 3.57, "magnetic_order": "none"}, "structure": {"cell": {"a": 8.075, "c": 4.511}, "sites": [["La", "2c", "1/3", "2/3", 0.25], ["Br", "6h", 0.3879, 0.0872, 0.25]], "relaxed_in": "r²SCAN", "starting_structure": "a measured one from the Crystallography Open Database", "before_relaxation": {"space_group": "P6_3/m", "cell": {"a": 7.965, "c": 4.512}, "sites": [["La", "2c", "1/3", "2/3", 0.25], ["Br", "6h", 0.3851, 0.0863, 0.25]]}}, "measured": ["Measured at an unlisted temperature: a = 7.965 Å and c = 4.512 Å (Krämer et al., Zeitschrift für anorganische und allgemeine Chemie 575, 61, 1989; COD 1540318). The relaxed volume is 2.8% larger. In the measured cell, the relaxed fractional coordinates put every atom within 0.02 Å of its measured place."], "notes_on_the_results": {"notes": ["Relaxed LaBr₃: space group P6_3/m, 8 atoms in the primitive cell, 31.84 Å³ per atom, 4.94 g/cm³", "Neighbours: La has 9 Br (6 at 3.10 and 3 at 3.20 Å) [LaBr₉ tricapped trigonal prism]. Br has 3 La (2 at 3.10 and 1 at 3.20 Å).", "Formation energy: −2.303 eV per atom, from double hcp La (space group P6_3/mmc) and solid Br₂ (space group Cmce).", "Magnetism: no moments survive from a start with parallel spins.", "Band gap (r²SCAN): 3.54 eV, indirect, from Γ to A. The least direct gap is 3.57 eV, at Γ."]}, "run_times": {"this_calculation": ["r²SCAN single point, 2 runs (8 atoms): 5 s (45 k-points, spin-polarised) and 13 s (200 k-points) on 4 vCPUs (AMD EPYC).", "r²SCAN relaxation (8 atoms, 45 k-points, 5 steps): 6 s on 4 vCPUs (AMD EPYC 9R45).", "r²SCAN single point with band energies, 2 runs (8 atoms, 45 k-points): 14 s (bands at 57 k-points) and 14 s (bands at 19 k-points) on 4 vCPUs (Intel Xeon).", "Together these used 3.5 vCPU-minutes."]}}